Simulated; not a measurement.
{"formula": "CuAl5Se8", "space_group": "P-42m", "property": "relaxed structure and formation energy", "method": {"name": "r²SCAN", "program": "dft", "known_error": "On compounds other than oxides and halides in our tests, it missed measured formation enthalpies by 0.06 eV per atom and volumes by 1.6% on average. Its competing phases and elements may have used any of our builds. Put on one zero, their energies agreed within 0.13 meV per atom in nine of ten, but about one magnetic run in fifty ended in another state."}, "notes": ["A learned potential took the relaxation's first steps, and DFT finished it. No distortion of lower symmetry was looked for, except any that an order of spins or orbitals brings, so the crystal may be unstable against one.", "The hull is built from a list of measured and predicted phases of these elements, in the same method. Most of those were relaxed by a learned potential and then loosely by DFT, which in a few left the potential's cell as it was.", "In our tests the cohesive energies of 22 transition metals missed by 0.4 eV per atom on average, and a compound carries its elements' errors in proportion.", "A label such as Al1 counts that element's sites, in the structure's order.", "The formation energy is relative to fcc Cu, fcc Al and trigonal Se.", "r²SCAN puts Cu's and Ag's filled d levels too high, so such a compound's gap is typically 0.6 to 1.1 eV too narrow, and can close."], "values": {"formation_energy_eV_per_atom": -0.926, "energy_above_hull_meV_per_atom": 8, "cohesive_energy_eV_per_atom": 3.93, "band_gap_eV": 1.6, "gap_is_direct": false, "least_direct_gap_eV": 1.8, "density_g_per_cm3": 4.13, "volume_Å3_per_atom": 23.83, "magnetic_order": "none", "dimensions_of_bonding": 3, "is_polar": false, "nearest_neighbours_Å": {"Al–Se": 2.37, "Cu–Se": 2.43}, "neighbours": {"Cu": "4 Se at 2.43 Å [CuSe₄ tetrahedron]", "Al1": "4 Se at 2.40 Å [AlSe₄ tetrahedron, angles 107 to 114°]", "Al2": "4 Se (2 at 2.37 and 2 at 2.46 Å) [AlSe₄ tetrahedron, angles 103 to 112°]", "Se1": "3 Al (1 at 2.40 and 2 at 2.46 Å)", "Se2": "2 Al at 2.37 Å and 1 Cu at 2.43 Å"}, "shortest_distances_of_other_pairs_Å": {"Al–Al": 3.86, "Cu–Al": 3.88}, "lowest_mixture_of_other_formulas": [{"formula": "Al2Se3", "space_group": "Cc", "share_of_atoms": 0.714, "formation_energy_eV_per_atom": -1.006, "structure_is_from": "the Materials Project"}, {"formula": "CuAlSe2", "space_group": "I-42d", "share_of_atoms": 0.286, "formation_energy_eV_per_atom": -0.753, "structure_is_from": "the Materials Project"}], "energy_above_that_mixture_meV_per_atom": 7}, "structure": {"cell": {"a": 5.46, "c": 11.188}, "sites": [["Cu", "1a", 0, 0, 0], ["Al", "1b", 0.5, 0.5, 0.5], ["Al", "4m", 0, 0.5, 0.2462], ["Se", "4n", 0.2391, 0.2391, 0.3827], ["Se", "4n", 0.2575, 0.2575, 0.8759]], "relaxed_in": "r²SCAN", "before_relaxation": {"source": "a guess, made by putting other elements into another crystal's structure, and relaxing or resizing it with learned potentials", "space_group": "P-42m", "cell": {"a": 5.468, "c": 11.128}, "sites": [["Cu", "1a", 0, 0, 0], ["Al", "1b", 0.5, 0.5, 0.5], ["Al", "4m", 0, 0.5, 0.2461], ["Se", "4n", 0.239, 0.239, 0.3828], ["Se", "4n", 0.2582, 0.2582, 0.8765]]}}, "notes_on_the_results": {"notes": ["Through its 4 Se, Cu shares corners with 8 Al. Through its 4 Se, Al1 shares corners with 8 Al (Al–Se–Al 108°). Through its 4 Se, Al2 shares corners with 2 Cu and 6 Al (Al–Se–Al 103 to 109°).", "The crystal lies 8 meV per atom above another structure of this formula, one built by analogy with a form of CuIn₅Te₈, in space group C2. That structure has a formation energy of −0.935 eV per atom and 23.9 Å³ per atom, and is listed with 14 atoms in its primitive cell. On its own mesh of k-points, that structure's gap is 1.6 eV in r²SCAN.", "The relaxed crystal is itself among the listed phases, one built by analogy with a form of CuIn₅Se₈.", "No moments survive from a start with parallel spins.", "The band gap is indirect, from A to Γ. The least direct gap lies at Γ."]}, "run_times": {"relaxation_and_ground_state": ["The learned potential PET-MAD, first guess at the structure, which DFT may not use (14 atoms): 21 s on 4 vCPUs (AMD EPYC).", "r²SCAN single point, 2 runs (14 atoms): 17 s (128 k-points) and 18 s (32 k-points, spin-polarised) on 4 vCPUs (AMD EPYC).", "r²SCAN relaxation (14 atoms, 32 k-points, 4 steps): 16 s on 4 vCPUs (AMD EPYC).", "r²SCAN single point with band energies, 2 runs (14 atoms, 32 k-points): 15 s (bands at 15 k-points) and 36 s (bands at 43 k-points) on 4 vCPUs (AMD EPYC).", "Together these used 8.2 vCPU-minutes."]}}